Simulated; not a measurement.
{"material": "V₃Si on AlSb(110)", "family": "semiconductors under one contact", "design": {"semiconductor": "AlSb", "face": "(110)", "contact": "V3Si"}, "name": "V₃Si on AlSb(110)", "semiconductor": "AlSb", "semiconductor_face": "(110)", "contact": "V3Si", "contact_structure": "A15", "contact_space_group": "Pm-3n", "spin": "none, so any magnetic order is left out", "terminating_element": null, "segregated_element": null, "method": "Periodic cells of alternating semiconductor and contact, each with two interfaces and its own orientation of the contact, which takes the strain. The learned potential PET-MAD chose each cell's endings and arrangement. Our DFT code then relaxed all but the semiconductor's middle in r²SCAN (PAW, 480 eV). A barrier joins r²SCAN's Fermi level to the bulk's HSE06 band edges through the electrostatic potential in that middle, with spin–orbit coupling in the valence edge. It and the interface energy are means of the cell's two interfaces. The interface energy is against the bulk semiconductor and the strained contact, whose strain energy is the learned potential's, at the chemical potentials given, which are in the middle of any range that is left free, and against the pure element for any added atoms. That with no reservoir has each cell at the potentials that favour it least, of those that the two crystals allow. A relaxation has settled once its forces are under 0.12 eV/Å and the next step promises under 0.03 eV, or once they are under 0.35 eV/Å and two steps have gained under 0.03 eV.", "check_against_measurements": {"summary": "The calculated electron barriers were compared with 84 published values, for cleanly laid metals and a few silicides on 16 semiconductors, and their difference between two semiconductors under one contact was 0.42 eV off (root mean square), or 0.38 eV without two partly finished cases. Diamond, SiC, GaN and ZnO were then set aside, as their barriers had been 0.6 to 1.2 eV off in separate checks of changing the contact, and on the other eleven it was 0.30 eV off, against 0.58 eV for predicting none, with barriers that were 0.16 eV too low on average, and nearly 0.4 eV on ZnS, ZnTe and CdTe. The difference between two contacts on one III–V crystal was worse than predicting none, and so was that between two nitrides or other such compounds on Si or Ge. On Ge, counting a later comparison, six of the seven contacts that were calculated under 0.35 eV measure 0.49 to 0.60. The ordered alloys, InAs, GaSb, AlSb, AlP, BP, BAs, BeTe, CdSe, the polar faces of CdS, compound contacts on any of these but Si and Ge, hole barriers, interface energies and the effect of changing the face are unchecked.", "properties": {"electron barrier": {"bar": "missed, with an error in a change of 0.42 eV, against a bar of 0.40 and 1.50 for predicting no change, once two partly finished cases are counted", "least_change_taken_as_resolved": "0.45 eV"}}, "failed": {"a barrier's change between two contacts on one III–V crystal": "an error in a change of 0.22 eV, against a bar of 0.40 and 0.17 for predicting no change", "a barrier's change between two nitrides or other such compounds on Si or Ge": "an error in a change of 0.36 eV, against a bar of 0.40 and 0.26 for predicting no change"}}, "notes": ["with one cell, the barrier is that of the arrangement found, and another search could give a different one", "every interface is clean and at 0 K; the search lets the outer 3 to 4 Å of each crystal mix, which for a reactive metal can take up most or all of the contact, as that may be only 11 Å thick", "the search is short and can miss the lowest arrangement, and the barriers have no image lowering or band bending", "the k-mesh is shifted to leave out the zone's centre, so states at a band's very edge aren't sampled; a negative barrier means that the Fermi level lies in the band, and its size is rough", "VASP supplied the band edges' small steps from the k-mesh to the true extrema, and the spin–orbit shift"], "electron_barrier_eV": 0.86, "hole_barrier_eV": 0.71, "hse06_band_gap_eV": 1.57, "interface_energy_J_per_m2": 1.22, "interface_energy_with_no_reservoir_J_per_m2": 1.4, "values_are": "means over the cells", "cells_without_a_result": 0, "barrier_standard_error_eV": 0.14, "barrier_standard_error_is": "from the 0.14 eV by which such a contact's cells usually scatter", "chemical_potentials_against_the_elements_eV": {"Al": -0.27, "Sb": -0.27, "V": -0.34, "Si": -1.01}, "cells": [{"contact_face": "(100)", "contact_strains_percent": [-0.9, -6.6], "area_angstrom2": 81.0, "formula": "Al44Sb42Si28V80", "electron_barrier_eV": 0.86, "hole_barrier_eV": 0.71, "interface_energy_J_per_m2": 1.22, "k_mesh": [4, 2, 1], "largest_force_eV_per_angstrom": 0.039, "relaxation_settled": true, "thickest_mixed_layer_angstrom": 0.0, "contact_atoms": 108, "contact_atoms_over_3.6_angstrom_from_the_semiconductors": 76, "structure_from_the_learned_potential": {"lattice_angstrom": [[0.0, 6.18, 0.0], [-13.11, 0.0, 0.0], [4.341, 3.092, 47.065]], "species": ["V", "V", "V", "V", "V", "V", "Si", "V", "V", "Si", "Si", "Si", "V", "V", "V", "V", "Si", "Si", "Si", "Si", "V", "V", "V", "V", "V", "V", "V", "V", "Al", "Al", "Al", "Sb", "Al", "Sb", "Sb", "Sb", "Sb", "Al", "Al", "Sb", "Al", "Sb", "Al", "Al", "Sb", "Al", "Sb", "Sb", "Al", "Sb", "Al", "Sb", "Al", "Al", "Al", "Al", "Sb", "Sb", "Sb", "Al", "Al", "Al", "Sb", "Sb", "Sb", "Al", "Al", "Al", "Sb", "Sb", "Sb", "Al", "Al", "Al", "Sb", "Sb", "Sb", "Al", "Al", "Al", "Sb", "Sb", "Sb", "Al", "Al", "Al", "Sb", "Sb", "Sb", "Al", "Sb", "Al", "Sb", "Al", "Sb", "Sb", "Al", "Sb", "Al", "Al", "Sb", "Al", "Sb", "Al", "Al", "Sb", "Sb", "Sb", "Sb", "Al", "Sb", "Al", "Al", "Al", "V", "V", "V", "V", "V", "V", "V", "V", "Si", "Si", "Si", "Si", "V", "V", "V", "V", "Si", "Si", "Si", "V", "V", "Si", "V", "V", "V", "V", "V", "V", "V", "V", "V", "V", "V", "V", "V", "V", "V", "V", "V", "V", "Si", "Si", "Si", "Si", "V", "V", "V", "V", "V", "V", "V", "V", "V", "V", "V", "V", "Si", "Si", "Si", "Si", "V", "V", "V", "V", "V", "V", "V", "V", "V", "V", "V", "V", "Si", "Si", "Si", "Si", "V", "V", "V", "V"], "cartesian_positions_angstrom": [[-10.455, 3.163, -18.797], [-8.771, 4.655, -18.778], [-0.605, 0.071, -18.748], [-12.078, 1.559, -18.746], [-2.241, 4.635, -18.736], [-3.886, 3.141, -18.729], [-3.059, 0.8, -18.735], [-5.517, 1.54, -18.719], [-7.155, 0.065, -18.707], [-12.901, 3.9, -18.721], [-9.606, 0.822, -18.716], [-6.333, 3.894, -18.688], [-11.264, 5.454, -17.535], [-4.693, 5.431, -17.485], [-1.422, 2.339, -17.477], [-7.96, 2.371, -17.458], [-9.636, 3.92, -16.541], [-3.047, 3.849, -16.423], [-12.882, 0.827, -16.421], [-6.354, 0.801, -16.395], [-2.244, 0.047, -16.405], [-10.429, 1.594, -16.406], [-3.882, 1.486, -16.392], [-5.491, 3.148, -16.366], [-0.624, 4.644, -16.379], [-8.811, 0.092, -16.324], [-12.076, 3.209, -16.313], [-7.152, 4.606, -16.259], [-11.088, 5.628, -14.984], [-1.571, 2.27, -14.894], [-7.899, 2.322, -14.829], [-4.689, 5.342, -14.734], [-10.606, 2.773, -14.034], [-8.636, 4.818, -13.862], [-13.004, 4.246, -13.721], [-6.622, 1.711, -12.263], [-2.139, 1.558, -12.269], [-4.446, 0.142, -12.158], [-13.093, 6.192, -11.834], [-10.858, 1.458, -11.753], [-8.603, 0.066, -11.636], [-4.37, 4.678, -10.004], [-2.203, 3.079, -9.978], [-6.52, 3.079, -9.935], [-0.037, 4.616, -9.717], [-10.943, 3.122, -9.696], [-8.698, 4.563, -9.642], [-2.229, 1.584, -7.721], [-4.359, 6.14, -7.699], [-6.497, 1.563, -7.702], [-0.054, 0.038, -7.592], [-10.933, 1.51, -7.593], [-8.697, 0.048, -7.577], [-10.925, 3.09, -5.463], [-6.555, 3.09, -5.463], [-2.185, 3.09, -5.463], [-13.11, 4.635, -5.463], [-8.74, 4.635, -5.463], [-4.37, 4.635, -5.463], [-8.74, 0.0, -3.278], [-4.37, 0.0, -3.278], [-13.11, 0.0, -3.278], [-10.925, 1.545, -3.278], [-6.555, 1.545, -3.278], [-2.185, 1.545, -3.278], [-6.555, 3.09, -1.092], [-2.185, 3.09, -1.092], [-10.925, 3.09, -1.092], [-8.74, 4.635, -1.092], [-4.37, 4.635, -1.092], [0.0, 4.635, -1.092], [-4.37, 0.0, 1.092], [-13.11, 0.0, 1.092], [-8.74, 0.0, 1.092], [-6.555, 1.545, 1.092], [-2.185, 1.545, 1.092], [-10.925, 1.545, 1.092], [-2.185, 3.09, 3.278], [-10.925, 3.09, 3.278], [-6.555, 3.09, 3.278], [-4.37, 4.635, 3.278], [0.0, 4.635, 3.278], [-8.74, 4.635, 3.278], [-13.11, 0.0, 5.463], [-8.74, 0.0, 5.463], [-4.37, 0.0, 5.463], [-2.185, 1.545, 5.463], [-10.925, 1.545, 5.463], [-6.555, 1.545, 5.463], [-10.886, 3.138, 7.576], [-0.011, 4.6, 7.595], [-2.242, 3.126, 7.595], [-8.686, 4.652, 7.702], [-6.548, 3.046, 7.701], [-4.418, 4.672, 7.719], [-10.89, 1.474, 9.643], [-0.025, 0.034, 9.696], [-2.232, 1.523, 9.722], [-8.716, 6.164, 9.935], [-4.396, 6.162, 9.976], [-6.563, 1.581, 10.003], [-10.799, 3.16, 11.636], [-13.058, 4.546, 11.752], [-2.177, 3.094, 11.842], [-6.64, 3.23, 12.153], [-4.334, 4.642, 12.268], [-8.814, 4.8, 12.266], [-2.108, 1.143, 13.728], [-10.841, 1.727, 13.864], [-12.811, 5.849, 14.04], [-6.907, 2.25, 14.738], [-10.106, 5.401, 14.832], [-3.797, 5.349, 14.899], [-0.189, 2.538, 14.985], [-9.366, 1.512, 16.263], [-1.183, 0.117, 16.314], [-11.024, 3.176, 16.332], [-7.708, 0.053, 16.373], [-2.843, 1.555, 16.38], [-6.1, 4.573, 16.395], [-12.643, 4.683, 16.414], [-4.46, 3.135, 16.416], [-8.571, 3.89, 16.402], [-1.988, 3.918, 16.423], [-5.263, 0.756, 16.425], [-11.853, 0.827, 16.542], [-10.178, 5.462, 17.465], [-3.636, 5.43, 17.485], [-6.907, 2.341, 17.493], [-0.37, 2.363, 17.54], [-8.548, 0.803, 18.696], [-11.821, 3.91, 18.724], [-2.007, 0.81, 18.726], [-9.371, 3.152, 18.713], [-7.732, 4.629, 18.72], [-5.274, 3.89, 18.744], [-4.456, 1.545, 18.738], [-1.182, 4.65, 18.746], [-6.102, 0.05, 18.734], [-2.821, 3.161, 18.752], [-10.986, 1.563, 18.777], [-12.671, 0.072, 18.798], [-3.636, 5.444, 19.908], [-0.359, 2.358, 19.92], [-10.184, 5.45, 19.902], [-6.917, 2.341, 19.906], [-2.818, 1.549, 21.133], [-12.649, 4.641, 21.133], [-9.363, 1.545, 21.12], [-6.095, 4.635, 21.129], [-1.18, 0.073, 21.138], [-11.007, 3.163, 21.123], [-7.733, 0.066, 21.117], [-4.454, 3.156, 21.135], [-2.0, 3.902, 21.141], [-11.825, 0.811, 21.148], [-8.552, 3.896, 21.122], [-5.276, 0.805, 21.13], [-3.637, 5.446, 22.33], [-0.36, 2.357, 22.333], [-10.188, 5.44, 22.322], [-6.913, 2.354, 22.322], [-1.18, 4.636, 23.539], [-11.009, 1.547, 23.533], [-7.735, 4.636, 23.525], [-4.454, 1.548, 23.531], [-12.649, 0.071, 23.539], [-9.37, 3.163, 23.527], [-6.094, 0.071, 23.529], [-2.814, 3.163, 23.541], [-1.997, 0.809, 23.543], [-11.83, 3.899, 23.535], [-8.553, 0.808, 23.529], [-5.274, 3.899, 23.537], [-3.632, 5.44, 24.749], [-0.357, 2.354, 24.75], [-10.193, 5.446, 24.742], [-6.915, 2.357, 24.738], [-2.807, 1.547, 25.948], [-12.65, 4.636, 25.939], [-9.373, 1.55, 25.934], [-6.093, 4.643, 25.934], [-1.177, 0.068, 25.951], [-11.009, 3.157, 25.934], [-7.734, 0.074, 25.929], [-4.451, 3.164, 25.945], [-1.996, 3.898, 25.949], [-11.831, 0.806, 25.941], [-8.554, 3.903, 25.929], [-5.269, 0.813, 25.922], [-3.627, 5.454, 27.17], [-0.361, 2.344, 27.166], [-10.19, 5.446, 27.163], [-6.912, 2.362, 27.15]]}, "structure_relaxed_in_r2scan": {"lattice_angstrom": [[0.0, 6.18, 0.0], [-13.11, 0.0, 0.0], [4.365, 3.096, 47.2]], "species": ["V", "V", "V", "V", "V", "V", "Si", "V", "V", "Si", "Si", "Si", "V", "V", "V", "V", "Si", "Si", "Si", "Si", "V", "V", "V", "V", "V", "V", "V", "V", "Al", "Al", "Al", "Sb", "Al", "Sb", "Sb", "Sb", "Sb", "Al", "Al", "Sb", "Al", "Sb", "Al", "Al", "Sb", "Al", "Sb", "Sb", "Al", "Sb", "Al", "Sb", "Al", "Al", "Al", "Al", "Sb", "Sb", "Sb", "Al", "Al", "Al", "Sb", "Sb", "Sb", "Al", "Al", "Al", "Sb", "Sb", "Sb", "Al", "Al", "Al", "Sb", "Sb", "Sb", "Al", "Al", "Al", "Sb", "Sb", "Sb", "Al", "Al", "Al", "Sb", "Sb", "Sb", "Al", "Sb", "Al", "Sb", "Al", "Sb", "Sb", "Al", "Sb", "Al", "Al", "Sb", "Al", "Sb", "Al", "Al", "Sb", "Sb", "Sb", "Sb", "Al", "Sb", "Al", "Al", "Al", "V", "V", "V", "V", "V", "V", "V", "V", "Si", "Si", "Si", "Si", "V", "V", "V", "V", "Si", "Si", "Si", "V", "V", "Si", "V", "V", "V", "V", "V", "V", "V", "V", "V", "V", "V", "V", "V", "V", "V", "V", "V", "V", "Si", "Si", "Si", "Si", "V", "V", "V", "V", "V", "V", "V", "V", "V", "V", "V", "V", "Si", "Si", "Si", "Si", "V", "V", "V", "V", "V", "V", "V", "V", "V", "V", "V", "V", "Si", "Si", "Si", "Si", "V", "V", "V", "V"], "cartesian_positions_angstrom": [[-10.48, 3.168, -18.805], [-8.806, 4.628, -18.799], [-0.633, 0.076, -18.787], [-12.114, 1.531, -18.793], [-2.288, 4.605, -18.792], [-3.924, 3.146, -18.797], [-3.094, 0.788, -18.78], [-5.554, 1.52, -18.777], [-7.199, 0.068, -18.79], [-12.933, 3.892, -18.774], [-9.644, 0.808, -18.766], [-6.369, 3.885, -18.743], [-11.32, 5.452, -17.52], [-4.731, 5.422, -17.486], [-1.46, 2.33, -17.492], [-8.012, 2.371, -17.449], [-9.675, 3.921, -16.564], [-3.086, 3.83, -16.528], [-12.926, 0.824, -16.491], [-6.389, 0.797, -16.499], [-2.268, 0.03, -16.404], [-10.49, 1.584, -16.475], [-3.936, 1.46, -16.387], [-5.505, 3.126, -16.408], [-0.685, 4.651, -16.449], [-8.829, 0.09, -16.306], [-12.116, 3.2, -16.311], [-7.194, 4.611, -16.299], [-11.121, 5.657, -14.967], [-1.662, 2.258, -14.911], [-7.737, 2.311, -14.811], [-4.605, 5.226, -14.725], [-10.588, 2.705, -14.099], [-8.66, 4.777, -13.869], [-13.044, 4.256, -13.774], [-6.605, 1.688, -12.245], [-2.147, 1.554, -12.257], [-4.43, 0.111, -12.163], [-13.077, 6.203, -11.893], [-10.856, 1.493, -11.768], [-8.614, 0.062, -11.665], [-4.357, 4.67, -9.984], [-2.183, 3.076, -9.976], [-6.516, 3.081, -9.928], [-0.022, 4.635, -9.755], [-10.928, 3.139, -9.704], [-8.692, 4.58, -9.65], [-2.212, 1.583, -7.71], [-4.35, 6.145, -7.7], [-6.498, 1.563, -7.692], [-0.038, 0.028, -7.611], [-10.928, 1.522, -7.596], [-8.695, 0.046, -7.582], [-10.925, 3.09, -5.463], [-6.555, 3.09, -5.463], [-2.185, 3.09, -5.463], [-13.11, 4.635, -5.463], [-8.74, 4.635, -5.463], [-4.37, 4.635, -5.463], [-8.74, 0.0, -3.278], [-4.37, 0.0, -3.278], [-13.11, 0.0, -3.278], [-10.925, 1.545, -3.278], [-6.555, 1.545, -3.278], [-2.185, 1.545, -3.278], [-6.555, 3.09, -1.092], [-2.185, 3.09, -1.092], [-10.925, 3.09, -1.092], [-8.74, 4.635, -1.092], [-4.37, 4.635, -1.092], [0.0, 4.635, -1.092], [-4.37, 0.0, 1.092], [-13.11, 0.0, 1.092], [-8.74, 0.0, 1.092], [-6.555, 1.545, 1.092], [-2.185, 1.545, 1.092], [-10.925, 1.545, 1.092], [-2.185, 3.09, 3.278], [-10.925, 3.09, 3.278], [-6.555, 3.09, 3.278], [-4.37, 4.635, 3.278], [0.0, 4.635, 3.278], [-8.74, 4.635, 3.278], [-13.11, 0.0, 5.463], [-8.74, 0.0, 5.463], [-4.37, 0.0, 5.463], [-2.185, 1.545, 5.463], [-10.925, 1.545, 5.463], [-6.555, 1.545, 5.463], [-10.881, 3.139, 7.578], [-0.004, 4.612, 7.592], [-2.225, 3.122, 7.607], [-8.684, 4.654, 7.689], [-6.536, 3.056, 7.697], [-4.399, 4.674, 7.707], [-10.879, 1.491, 9.642], [-0.005, 0.054, 9.694], [-2.209, 1.548, 9.748], [-8.704, 6.173, 9.922], [-4.37, 6.169, 9.97], [-6.544, 1.581, 9.977], [-10.802, 3.156, 11.652], [-13.042, 4.586, 11.755], [-2.152, 3.117, 11.884], [-6.618, 3.202, 12.153], [-4.335, 4.644, 12.247], [-8.793, 4.78, 12.236], [-2.124, 1.166, 13.756], [-10.851, 1.69, 13.854], [-12.779, 5.8, 14.083], [-6.796, 2.133, 14.707], [-9.929, 5.405, 14.795], [-3.852, 5.35, 14.895], [-0.203, 2.571, 14.949], [-9.386, 1.524, 16.282], [-1.198, 0.114, 16.292], [-11.021, 3.184, 16.289], [-7.697, 0.038, 16.39], [-2.877, 1.564, 16.429], [-6.128, 4.553, 16.369], [-12.682, 4.677, 16.457], [-4.46, 3.123, 16.387], [-8.582, 3.89, 16.481], [-2.008, 3.918, 16.471], [-5.278, 0.742, 16.509], [-11.868, 0.834, 16.546], [-10.204, 5.465, 17.431], [-3.652, 5.423, 17.474], [-6.923, 2.336, 17.466], [-0.402, 2.365, 17.501], [-8.561, 0.799, 18.724], [-11.836, 3.902, 18.747], [-2.015, 0.806, 18.754], [-9.391, 3.162, 18.771], [-7.745, 4.614, 18.757], [-5.286, 3.882, 18.761], [-4.48, 1.519, 18.772], [-1.196, 4.625, 18.773], [-6.116, 0.06, 18.778], [-2.825, 3.17, 18.767], [-10.998, 1.542, 18.779], [-12.672, 0.082, 18.786], [-3.645, 5.439, 19.935], [-0.371, 2.352, 19.943], [-10.198, 5.44, 19.925], [-6.929, 2.345, 19.944], [-2.824, 1.521, 21.177], [-12.654, 4.615, 21.17], [-9.376, 1.521, 21.161], [-6.094, 4.603, 21.168], [-1.199, 0.09, 21.169], [-11.027, 3.179, 21.157], [-7.751, 0.08, 21.153], [-4.477, 3.167, 21.171], [-2.011, 3.894, 21.183], [-11.838, 0.806, 21.177], [-8.563, 3.892, 21.17], [-5.287, 0.796, 21.177], [-3.647, 5.436, 22.382], [-0.371, 2.354, 22.381], [-10.2, 5.435, 22.373], [-6.928, 2.345, 22.377], [-1.197, 4.609, 23.596], [-11.034, 1.517, 23.59], [-7.752, 4.609, 23.583], [-4.478, 1.516, 23.589], [-12.649, 0.082, 23.582], [-9.372, 3.175, 23.584], [-6.094, 0.082, 23.598], [-2.817, 3.175, 23.596], [-2.009, 0.802, 23.599], [-11.838, 3.892, 23.588], [-8.565, 0.802, 23.581], [-5.283, 3.892, 23.592], [-3.645, 5.435, 24.807], [-0.373, 2.345, 24.803], [-10.202, 5.436, 24.798], [-6.926, 2.354, 24.799], [-2.819, 1.522, 26.019], [-12.648, 4.604, 26.012], [-9.378, 1.522, 26.003], [-6.098, 4.616, 26.01], [-1.195, 0.081, 26.027], [-11.031, 3.168, 26.009], [-7.753, 0.091, 26.011], [-4.471, 3.18, 26.023], [-2.007, 3.893, 26.01], [-11.842, 0.797, 26.003], [-8.566, 3.895, 25.997], [-5.282, 0.807, 26.003], [-3.641, 5.442, 27.255], [-0.372, 2.346, 27.236], [-10.198, 5.44, 27.245], [-6.924, 2.353, 27.237]]}}], "notes_on_the_results": {"notes": ["the search could add or remove atoms at the chemical potentials given, as if from a reservoir, and the interface energy includes what that gained; had the two crystals been their only source, with pure elements left over, the same cells would give 1.40 J/m², or less if those elements reacted in turn"]}, "run_times": ["structure search with the learned potential PET-MAD, 3 runs (113 to 194 atoms): 1,066 to 1,901 s each on 16 vCPUs (AMD EPYC).", "r²SCAN relaxation in our DFT code (194 atoms): 603 s on 16 vCPUs (AMD EPYC).", "r²SCAN single point in our DFT code (194 atoms): 354 s on 60 vCPUs (AMD EPYC)."]}